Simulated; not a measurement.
{"formula": "K3NO4", "space_group": "Pnma", "property": "elastic stiffness", "method": {"name": "r²SCAN, from the stresses under strains of about 1% with the atoms relaxed, at 0 K", "program": "dft", "known_error": "In our tests of r²SCAN on semiconductors and insulators without moments, the bulk modulus was typically 6% from the measured one (167 crystals), and the shear modulus 4%, mostly too high (57)."}, "notes": ["The constants are the independent ones, in Voigt's notation, with x along a and y in the plane of a and b.", "The first three moduli are a polycrystal's, as Hill's means of Reuss's and Voigt's bounds, and they give the sound speeds and the Debye temperature. The hydrostatic bulk modulus is a single crystal's, in the limit of zero pressure. The minimum conductivity is Cahill's estimate of what vibrations alone would carry in the same solid fully disordered, at high temperature, and isn't the crystal's.", "An elastically stable crystal can still have unstable vibrations.", "The remaining notes are on the crystal's structure and ground state.", "The gap in r²SCAN is typically 20 to 30% too narrow, by our tests."], "structure": {"cell": {"a": 10.86, "b": 7.934, "c": 5.679}, "sites": [["K", "4c", 0.0685, 0.25, 0.1252], ["K", "8d", 0.1435, 0.0081, 0.6761], ["N", "4c", 0.384, 0.25, 0.7874], ["O", "4c", 0.2728, 0.25, 0.9074], ["O", "4c", 0.4797, 0.25, 0.9505], ["O", "8d", 0.1077, 0.6062, 0.1497]], "relaxed_in": "r²SCAN", "starting_structure": "a measured one from the Crystallography Open Database"}, "values": {"bulk_modulus_GPa": 41.8, "shear_modulus_GPa": 21.0, "young_modulus_GPa": 53.9, "poisson_ratio": 0.29, "elastically_stable": true, "elastic_constants_GPa": {"C11": 75.7, "C12": 30.7, "C13": 34.7, "C22": 64.2, "C23": 28.4, "C33": 53.8, "C44": 24.5, "C55": 23.6, "C66": 26.6}, "density_g_per_cm3": 2.65, "hydrostatic_bulk_modulus_GPa": 41.3, "bulk_modulus_bounds_GPa": [41.3, 42.4], "shear_modulus_bounds_GPa": [20.3, 21.6], "universal_anisotropy_index": 0.34, "bulk_over_shear_modulus": 1.99, "young_moduli_along_x_y_z_GPa": [50.2, 46.3, 33.9], "linear_compressibilities_along_x_y_z_per_TPa": [4.71, 8.41, 11.1], "longitudinal_sound_speed_km_per_s": 5.13, "transverse_sound_speed_km_per_s": 2.81, "mean_sound_speed_km_per_s": 3.14, "debye_temperature_K": 376, "minimum_lattice_thermal_conductivity_W_per_m_K": 0.97}, "ground_state": {"method": "r²SCAN", "program": "dft", "energy_above_hull_meV_per_atom": 0, "magnetic_order": "none"}, "run_times": {"this_property": ["r²SCAN relaxation in a fixed cell for the elastic constants, 7 runs (32 atoms, 54 k-points): from 15 s (2 steps) to 53 s (5 steps) on 16 vCPUs (Intel Xeon), summing to 4.0 min."]}}